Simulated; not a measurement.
{"what": "The least recoil energy that knocks Cu off a surface, as in sputtering and in the ion step of plasma atomic layer etching", "surface": "Cu(100), with half a layer of Cl in fourfold hollows (c(2×2))", "kick": "It's given to the Cu atom, along the outward normal.", "series": "Other records change the material, its ending, the modifier, its coverage, the kicked atoms or the angle.", "method": "Born–Oppenheimer molecular dynamics in plane-wave PAW DFT, with r²SCAN in VASP, a cutoff of 400 eV and no dipole correction. It has a shifted 2×2 mesh, Gaussian smearing of 0.2 eV, whose free energy it follows, and the PAW files Cl and Cu.", "search": "The kicked atoms are given one common velocity, and the rest start still, at 0 K. Velocity Verlet moves them on VASP's forces, with no thermostat and a time step that keeps each move under about 0.1 Å. As bonds stretch, the electrons are solved again from spin-polarised starts, and a lower state is taken. A trial near the threshold then goes back to about where that state became the lower. The energy that it still gains is added to the outward motion of the kicked atoms and their ligands. A trial ends once the leading atom has turned back, or has come clear, with whatever it carries, by 2.5 Å more than the covalent radii's sum and at least 4 Å, or by 0.8 Å less once it's over the whole slab and pulled by under 0.2 eV/Å. One that does neither in 1.6 ps or 700 steps, or that nears the slab's next image, counts as not leaving. One that is clear counts as leaving if it has energy to spare. That is its kinetic energy along the normal, less the binding that remains and the numerical drift of the total energy, of which a hot molecule, or one with atoms that weren't kicked, is charged only its rise's share. The binding comes from the slab and the fragment calculated apart, each neutral and as it stands. Kicks are tried until one that takes it off and one that doesn't lie within 6%. That assumes that a stronger kick never does less, which can fail where the atom runs into others or can take them with it. Where that seemed likely, a weaker kick was tried too.", "limits": "This is one site and one direction, and counts only the first flight. What leaves is taken to be neutral, and the electrons stay in their lowest state that was found. Their total spin is free to change, which a real flight may be too quick for, and would then cost more. There are no vibrations, which would spread the threshold, and no spin–orbit coupling, which would lower it for a heavy open-shell atom. It isn't the ion energy at which sputtering begins, since an ion passes on only part of its energy, and that has to be turned outwards.", "check_against_measurements": "Three thresholds in r²SCAN were checked against electron-beam damage. A threshold's largest part is the energy to free an atom, which was checked by 24 elements' cohesive energies, without zero-point or spin–orbit terms. In r²SCAN those are a mean of 0.36 eV (6%) off, and the differences between elements 0.51 eV (25%), of which 94% have the right sign. The three thresholds meet the marks that were set beforehand, but those differences miss theirs, of 20%, so a comparison between elemental solids is rough. Cu's own cohesive energy is 3.86 eV, 10.7% over the measured one (Kittel, 2005). Its bonds to other elements weren't checked.", "slab": "Cu₆₄Cl₈, over 101 Å². The slab was cut from the bulk crystal, with 4 atomic layers. The lowest 2 are held at the bulk's places. Its lattice is r²SCAN+rVV10's, from our DFT code. Its free atoms were relaxed in r²SCAN in VASP, to a largest force of 0.01 eV/Å.", "threshold_in_r²SCAN": {"eV": 6.55, "between_eV": [6.371, 6.634], "found": "where the spare energy vanishes, by interpolation", "the_Cu_leaves_just_above_it_as": "CuCl₂"}, "the_kicked_atoms": {"about": "In r²SCAN, before the kick. Bonds are judged by distance, up to 1.25 times the covalent radii's sum, but none is counted between a compound's cations, and only one for an H on a non-metal. Bader's charges scatter by about 0.1 e between like atoms.", "kicked_mass_Da": 63.5, "depth_of_the_Cu_under_the_highest_atom_Å": 1.66, "bonds_to_the_rest_Å": {"Cu–Cu": [2.52, 2.52, 2.52, 2.52, 2.52, 2.52, 2.55, 2.55], "Cu–Cl": [2.44, 2.44]}, "in_the_way": "Going straight, a kicked Cu would pass 1.78 Å from Cl 71. They're 2.44 Å apart at rest, and their covalent radii sum to 2.34. That atom is carried off too.", "Bader_charges_e": {"the_kicked_Cu": 0.25, "mean_of_the_atoms_that_hold_it": {"Cl": -0.53, "Cu": 0.13}}}, "frozen_removal_energy": {"about": "The energy to take the kicked atoms far away with every atom frozen, theirs and the slab's, as single points on the r²SCAN structure. The slab and the free atoms are each neutral, and each the lowest that a few starting spins led to. The other methods start from r²SCAN's electronic states, and only rVV10 has long-range dispersion. Nothing relaxes, so it's more than a desorption energy.", "eV": {"r²SCAN": 4.1, "r²SCAN+rVV10": 4.39, "PBEsol": 4.43, "RPBE": 2.87}, "the_methods": "agree that it costs energy", "spread_eV": 1.56, "spread_%_of_r²SCAN's": 38.2, "moments_in_r²SCAN_μB": {"free Cu": 1, "the slab that is left": 0.0}}, "trials_in_r²SCAN": [{"kick_eV": 6.039, "outcome": "CuCl₂ comes clear, but would fall back", "after_fs": 318, "steps_calculated": 88, "highest_rise_Å": 5.25, "kinetic_energy_along_the_normal_eV": 0.22, "binding_that_remains_eV": 0.77, "spare_eV": -0.64, "gained_by_changes_of_spin_state_eV": 0.02, "drift_of_the_total_energy_%_of_the_kick": 2.0}, {"kick_eV": 6.371, "outcome": "CuCl₂ comes clear, but would fall back", "after_fs": 295, "steps_calculated": 85, "highest_rise_Å": 5.37, "kinetic_energy_along_the_normal_eV": 0.36, "binding_that_remains_eV": 0.69, "spare_eV": -0.37, "drift_of_the_total_energy_%_of_the_kick": 0.8}, {"kick_eV": 6.634, "outcome": "CuCl₂ leaves", "after_fs": 254, "steps_calculated": 76, "highest_rise_Å": 5.47, "kinetic_energy_along_the_normal_eV": 0.62, "binding_that_remains_eV": 0.42, "spare_eV": 0.16, "gained_by_changes_of_spin_state_eV": 0.03, "drift_of_the_total_energy_%_of_the_kick": 0.7}], "the_slowest_flight_that_left": {"about": "In r²SCAN, after the kick of 6.634 eV. The rise, the kinetic energy and the pull are along the normal, for the centre of mass of the kicked atoms with any ligands that hung on them, less any that have broken away. Their moment is that within the PAW spheres, which hold only part of it.", "columns": ["fs", "rise_Å", "kinetic_energy_eV", "the_cell's_potential_energy_eV", "pull_back_eV_per_Å", "moment_μB"], "rows": [[13.2, 0.58, 5.96, 0.66, 2.26, 0.0], [24.2, 1.03, 4.84, 1.43, 2.37, 0.0], [38.9, 1.56, 4.09, 1.2, 0.6, 0.0], [51.82, 2.01, 3.85, 1.61, 0.67, 0.0], [68.02, 2.55, 3.37, 2.65, 1.09, 0.0], [85.64, 3.08, 2.69, 3.27, 1.45, 0.0], [102.3, 3.53, 1.98, 3.47, 1.75, 0.0], [126.29, 4.03, 1.03, 3.48, 1.73, 0.0], [155.21, 4.51, 1.15, 4.74, -2.44, 0.0], [181.21, 5.04, 1.18, 4.86, 2.26, 0.19]], "hardest_pull_eV_per_Å": 3.03, "at_a_rise_of_Å": 5.4, "as_CuCl₂_comes_clear": {"angle_from_the_normal_deg": 0, "kinetic_energy_of_its_sideways_motion_eV": 0.0, "kinetic_energy_of_its_rotation_and_vibration_eV": 1.63, "kinetic_energy_of_the_slab_eV": 0.19, "largest_move_of_an_atom_of_the_slab_Å": 0.42}}, "least_energy_of_a_particle_that_could_give_the_kick": {"about": "By the kinematics of one elastic head-on collision, from the r²SCAN threshold. They hold only for one direct hit from behind the atom, as by an electron that has crossed a thin foil, and aren't thresholds for a plasma's ions.", "an_ion_eV": {"He": 29.4, "Ne": 8.96, "Ar": 6.91, "Kr": 6.68, "Xe": 7.45}, "an_electron_keV": 164.0}, "tests_of_the_method": {"The frozen removal energy in r²SCAN on a shifted 4×4 mesh": {"eV": 4.2, "difference_eV": 0.1, "difference_%": 2.5}}, "structure": {"about": "In Å, with atoms counted from 0.", "cell": [[10.07, 0.0, 0.0], [0.0, 10.07, 0.0], [0.0, 0.0, 21.0]], "symbols": ["Cu", "Cu", "Cu", "Cu", "Cu", "Cu", "Cu", "Cu", "Cu", "Cu", "Cu", "Cu", "Cu", "Cu", "Cu", "Cu", "Cu", "Cu", "Cu", "Cu", "Cu", "Cu", "Cu", "Cu", "Cu", "Cu", "Cu", "Cu", "Cu", "Cu", "Cu", "Cu", "Cu", "Cu", "Cu", "Cu", "Cu", "Cu", "Cu", "Cu", "Cu", "Cu", "Cu", "Cu", "Cu", "Cu", "Cu", "Cu", "Cu", "Cu", "Cu", "Cu", "Cu", "Cu", "Cu", "Cu", "Cu", "Cu", "Cu", "Cu", "Cu", "Cu", "Cu", "Cu", "Cl", "Cl", "Cl", "Cl", "Cl", "Cl", "Cl", "Cl"], "positions": [[1.259, 1.259, 2.0], [1.259, 3.776, 2.0], [1.259, 6.294, 2.0], [1.259, 8.811, 2.0], [3.776, 1.259, 2.0], [3.776, 3.776, 2.0], [3.776, 6.294, 2.0], [3.776, 8.811, 2.0], [6.294, 1.259, 2.0], [6.294, 3.776, 2.0], [6.294, 6.294, 2.0], [6.294, 8.811, 2.0], [8.811, 1.259, 2.0], [8.811, 3.776, 2.0], [8.811, 6.294, 2.0], [8.811, 8.811, 2.0], [2.518, 2.518, 3.78], [2.518, 5.035, 3.78], [2.518, 7.552, 3.78], [2.518, 0.0, 3.78], [5.035, 2.518, 3.78], [5.035, 5.035, 3.78], [5.035, 7.552, 3.78], [5.035, 0.0, 3.78], [7.552, 2.518, 3.78], [7.552, 5.035, 3.78], [7.552, 7.552, 3.78], [7.552, 0.0, 3.78], [0.0, 2.518, 3.78], [0.0, 5.035, 3.78], [0.0, 7.552, 3.78], [0.0, 0.0, 3.78], [3.776, 3.776, 5.62], [3.776, 6.294, 5.586], [3.776, 8.811, 5.619], [3.776, 1.259, 5.586], [6.293, 3.777, 5.586], [6.294, 6.294, 5.619], [6.293, 8.812, 5.586], [6.294, 1.259, 5.619], [8.811, 3.777, 5.619], [8.811, 6.294, 5.586], [8.811, 8.812, 5.619], [8.811, 1.259, 5.586], [1.259, 3.777, 5.586], [1.259, 6.294, 5.62], [1.258, 8.812, 5.586], [1.258, 1.259, 5.619], [5.035, 5.035, 7.406], [5.035, 7.553, 7.405], [5.035, 0.0, 7.406], [5.035, 2.518, 7.405], [7.552, 5.035, 7.405], [7.553, 7.553, 7.405], [7.552, 0.0, 7.405], [7.552, 2.518, 7.405], [0.0, 5.035, 7.406], [0.0, 7.553, 7.405], [0.0, 0.0, 7.406], [0.0, 2.518, 7.405], [2.517, 5.035, 7.405], [2.517, 7.553, 7.405], [2.517, 0.0, 7.405], [2.517, 2.518, 7.405], [6.294, 6.295, 9.069], [6.294, 1.26, 9.069], [8.811, 8.811, 9.069], [8.811, 3.776, 9.068], [1.259, 6.295, 9.068], [1.259, 1.26, 9.069], [3.775, 8.812, 9.068], [3.776, 3.776, 9.068]], "held_atoms": [0, 1, 2, 3, 4, 5, 6, 7, 8, 9, 10, 11, 12, 13, 14, 15, 16, 17, 18, 19, 20, 21, 22, 23, 24, 25, 26, 27, 28, 29, 30, 31], "kicked_atoms": [48], "direction_of_the_kick": [0, 0, 1], "moves_of_over_0.2_Å_by_the_end_of_the_trial_at_6.634_eV": {"Cu 48": [0.0, 0.0, 5.33], "Cu 49": [0.03, -0.26, 0.05], "Cu 51": [-0.03, 0.25, 0.05], "Cu 52": [-0.25, 0.03, 0.05], "Cu 60": [0.25, -0.03, 0.05], "Cl 64": [0.02, 0.01, 2.89], "Cl 65": [-0.23, 0.22, -0.03], "Cl 66": [-0.28, -0.28, 0.13], "Cl 67": [-0.22, 0.23, -0.03], "Cl 68": [0.22, -0.24, -0.03], "Cl 69": [0.28, 0.28, 0.13], "Cl 70": [0.24, -0.22, -0.03], "Cl 71": [-0.02, -0.02, 2.89]}}, "run_times": ["r²SCAN relaxation in VASP (72 atoms): 2,553 s on 32 vCPUs (AMD EPYC).", "single point in VASP (r²SCAN), 7 runs (69 to 72 atoms): 273 to 1,320 s each on 32 vCPUs (AMD EPYC, Intel Xeon).", "single points of a free atom or molecule in VASP, in several spin states (r²SCAN), 4 runs (1 to 3 atoms): 79 to 379 s each on 16 vCPUs (AMD EPYC, Intel Xeon).", "a leg of a r²SCAN trajectory in VASP, 13 runs (72 atoms): 1,198 to 5,158 s each on 32 vCPUs (AMD EPYC, Intel Xeon).", "single points in VASP (r²SCAN, r²SCAN+rVV10, PBEsol, RPBE), 2 runs (71 to 72 atoms): 582 to 589 s each on 32 vCPUs (AMD EPYC).", "single points of a free atom or molecule in VASP, in several spin states (r²SCAN, r²SCAN+rVV10, PBEsol, RPBE) (1 atoms): 105 s on 16 vCPUs (AMD EPYC).", "r²SCAN single point in VASP, with Bader's charges by critic2 (72 atoms): 479 s on 32 vCPUs (AMD EPYC)."]}